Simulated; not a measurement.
{"formula": "Ba2ZnUO6", "space_group": "Fm-3m", "property": "barrier to an ion's migration", "of": {"ion": "Zn", "charge": 2, "mechanism": "interstitial", "path": "the easiest"}, "method": {"name": "HSE06 in a supercell, on paths from nudged elastic bands in the learned potential PET-OMat", "program": "The DFT code, with UPET 0.3.1 and ASE 3.30 for the paths", "known_error": "In our tests on 21 barriers of charged defects in insulators, nearly all of them vacancies, HSE06 missed the measured one by 0.16 eV on average and was too low in 17, where r²SCAN missed by 0.13 eV."}, "notes": ["The barrier is the least energy, above the lowest form of one isolated interstitial, at which the hops that were found join into an endless path. The energy to make the interstitial, its binding to other defects, and zero-point motion are left out.", "The supercell has 80 atoms and repeats every 11.9 Å, with the crystal's lattice held. The interstitial is made by adding Zn²⁺, against a uniform background charge, so no polaron goes with it. The lattice is r²SCAN's, and HSE06's own could give another barrier. The potential has no notion of charge, so its own energies may be those of another charge.", "The potential's own figures, the hops' lengths and the size corrections come from structures that the learned potential PET-OMat relaxed and DFT didn't. The potential was trained on PBE, and has no notion of charge.", "Each energy has its own size correction, for the strain between the defect and its periodic copies, which the potential finds in a cell of 320 atoms.", "HSE06 samples the supercell's whole zone with one special k-point.", "The search follows a limited number of forms and hops, and can miss a lower path.", "Fixed settings of the search for hops, unless a run says otherwise: BFGS relaxes the defect's forms to 0.015 eV/Å or for 150 steps, whichever comes first. Each hop is first relaxed halfway along, in up to 5 of the roomiest ways past the atoms in between. Only hops that may bear on a barrier, and a few more, get a band, by one of those ways. Another way gets one only if its middle lies below that band's top, so a lower way can be missed. A band starts with 5 to 9 images between its ends, and has springs of 1 eV/Å² and the improved tangent. FIRE moves it to 0.3 eV/Å or for 25 steps, and then, with its top image climbing and looser limits for the others, to 0.04 eV/Å or for 80 steps. A band that passes a resting place is split there. A top image that hasn't settled is then moved on its own, by BFGS. A hop is given up if its ends relax to other places, if over 0.12 eV/Å is left on its top image, or if an atom jumps over 2.2 Å between images. In a larger cell BFGS relaxes each form and saddle to 0.01 eV/Å or for 110 steps, with a saddle kept from moving along its unstable mode, or along its band if none is found. It counts as lost there if its fastest atom's distance to one of its 4 nearest neighbours changes by over 0.3 Å. Any band still running 120 minutes into the search is stopped, and so is any relaxation at 180 minutes.", "Fixed settings of the denser bands in PET-OMat: up to 12 hops that still have no saddle, and may decide the easiest path or the barrier that was asked for, get such bands from two starts, and keep the lower. Those have 7 to 35 images between their ends, whatever number the run has set, and springs of 5 eV/Å². FIRE moves them whole for up to 250 steps, and only then do their top images climb, by BFGS. They are given up 220 minutes into the search, and in this potential the search's other two limits on time are 180 minutes longer than usual.", "Fixed settings of DFT's correction of a hop: it takes up to 10 quasi-Newton steps, which start from the potential's force constants and move no atom over 0.2 Å. They end once the next is predicted to change the energy by under 0.02 eV, or 0.06 after the last that is allowed, and that change is added. A saddle whose first forces reach 0.15 eV/Å (rms) is also tested by a step off it, if any step is left. HSE06 takes its own such steps after the semilocal functional's, from that one's geometry and force constants wherever it has settled the cell.", "The values leave out spin–orbit coupling.", "The remaining notes are on the crystal's structure and ground state.", "Where empty 5f levels set the gap, that in r²SCAN can be far narrower than a hybrid functional's, and we haven't tested it against measurement.", "With spin–orbit coupling a gap in r²SCAN is usually too narrow, so it needn't be nearer the real one than the gap without."], "caution": "Some of these results are doubtful; see the notes after them.", "values": {"barrier_eV": 0.44, "path_crosses_the_crystal": "in all three directions", "hops_calculated_in_DFT": [{"between": "form A and form B", "atoms_move_by_Å": [2.35, 1.17], "saddle_above_the_lowest_form_eV": 0.44}, {"between": "form B and form B", "length_Å": 2.96, "direction": "along ⟨110⟩", "saddle_above_the_lowest_form_eV": 0.44}], "energy_above_the_lowest_form_eV": {"form A": 0.0, "form B": 0.44}, "neighbours_of_the_ion_that_moves_farthest": {"at_the_limiting_saddle": "3 O at 1.86 to 1.98 Å, 1 more O at 2.33 Å and 2 Ba at 2.73 Å", "nearest_other_atom_there": "Zn at 2.89 Å", "nearest_O_there_had_they_not_moved": "1.87 to 2.20 Å"}, "size_correction_in_the_barrier_eV": 0.07, "by_the_learned_potential_alone": {"barrier_eV": 0.47, "energies_along_the_limiting_hop_without_size_correction_eV": [0.0, 0.05, 0.08, 0.07, 0.01, 0.05, 0.07, 0.1, 0.09, 0.21, 0.32, 0.4, 0.37], "limiting_hop_bows_by_Å": 0.6}}, "structure": {"cell": {"a": 8.398}, "sites": [["Ba", "8c", 0.25, 0.25, 0.25], ["Zn", "4a", 0, 0, 0], ["U", "4b", 0.5, 0.5, 0.5], ["O", "24e", 0.2523, 0, 0]], "relaxed_in": "r²SCAN", "starting_structure": "a calculated one from the Materials Project"}, "ground_state": {"method": "r²SCAN", "program": "dft", "energy_above_hull_meV_per_atom": 5, "magnetic_order": "none"}, "notes_on_the_results": {"notes": ["As the potential relaxes it, without DFT, the interstitial can rest in several forms. Form A is a pair of Zn atoms 2.34 Å apart, in place of one on a site of Zn. Form B, which is 0.47 eV higher, is at (0.25, 0.25, 0.50), with 4 O at 1.99 to 2.04 Å, 2 Ba at 2.72 Å and 2 U at 2.96 Å.", "In the potential, and before any correction for the cell's size, the limiting hop has a resting place on the way, 0.39 eV below the saddle.", "For comparison, r²SCAN by the DFT code puts the limiting saddle 0.42 eV above the same form of the interstitial, with the same correction for the cell's size, where HSE06 has 0.44.", "On the interstitial as r²SCAN had relaxed it, HSE06 found forces of 0.46 eV/Å (rms), and took 1 step, which moved atoms by up to 0.06 Å. On the saddle as r²SCAN had relaxed it, HSE06 found forces of 0.46 eV/Å (rms), and took 1 step, which moved atoms by up to 0.06 Å.", "Of 4 candidate hops, the potential has a finished band for 3. The search dropped 1 of the 4 beforehand, for lying over about 5 eV halfway or for sliding to another resting place. With no correction for the cell's size, it has the limiting hop's top at 0.40 eV. The lowest hop that this calculation left to the potential is one from form A to form A, in which the interstitial only turns in place, 2 atoms moving by 1.12 and 1.12 Å, with its top at 0.07 eV.", "To the potential this lattice is squeezed, with a mean pressure of 3.9 GPa, which can shift its own values.", "In the supercell the potential has 0.40 eV for the saddle that limits its own easiest path, and on the same structures, with no atom moved, a second potential, MACE-MPA-0, has 0.37 eV."]}, "run_times": {"this_property": ["HSE06 single point, 11 runs: from 22 s (10 atoms, 4×4×4 k-mesh) to 6.7 min (81 atoms, 1 k-point, charged cell) on 16 vCPUs (AMD EPYC), summing to 51 min.", "The learned potential PET-OMat, relaxations and nudged elastic bands for an interstitial's hops, then single points of the smaller cell in MACE-MPA-0 (81 atoms, at least 3 paths, minima and saddles relaxed again with 321 atoms): 22 min on 16 vCPUs (AMD EPYC).", "The learned potential PET-OMat, finite-difference Hessian to precondition DFT's steps, 4 runs (81 atoms): 48 to 54 s each on 4 vCPUs (AMD EPYC), summing to 3.4 min.", "r²SCAN single point, 12 runs (81 atoms, 1 k-point, charged cell): 24 to 41 s each on 4 vCPUs (AMD EPYC), summing to 6.5 min.", "Together these used 20 vCPU-hours."]}}